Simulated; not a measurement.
{"formula": "Sr2Au6Ge3", "space_group": "P-62m", "property": "optical response and colour of a metal", "method": {"name": "r²SCAN", "program": "dft", "known_error": "In our tests on 21 metals, its reflectance near 633 nm missed the measured one by 4 percentage points in the median, but by 19 to 28 in copper, TiN and AuAl₂, and in an earlier test by 38 in VN."}, "notes": ["The spectrum is that of independent particles, without local fields or spin–orbit coupling. The free electrons' damping isn't calculated, but taken as 0.1 eV. The transitions between bands are smeared by 0.1 eV, and their lifetimes, which would smooth peaks and dips, are left out.", "A reflectance is a flat surface's at normal incidence, and the colour is that of its mirror reflection in daylight. They and ε are means over polarisations. The film is free-standing and has that mean ε, and the sunlight is AM1.5G. The sphere is far smaller than the wavelength, and a value for a range is a mean over photon energy. The dip is the lowest clear local minimum from 390 to 750 nm, and its place is only rough.", "r²SCAN puts the filled d bands of Au too high, so any transitions from them begin too low, in a true metal by some tenths of an eV.", "The lowest plasmon is taken as the first energy at which ε₁ rises through zero with an ε₂ under 2, or under 5 if that zero is sharp. The strongest peak of energy loss can lie far higher. Over 8 eV ε₁ often grazes zero, so the plasmon can be many eV wide, and another zero could have counted. Its energy hasn't been tested against measurement."], "structure": {"cell": {"a": 7.833, "c": 4.512}, "sites": [["Sr", "2c", "1/3", "2/3", 0], ["Au", "3f", 0.2071, 0, 0], ["Au", "3g", 0.6793, 0, 0.5], ["Ge", "3g", 0.3534, 0, 0.5]], "relaxed_in": "r²SCAN", "starting_structure": "a calculated one from the Alexandria database"}, "values": {"unscreened_plasma_energy_of_free_electrons_eV": 3.84, "least_unscreened_plasma_energy_over_polarisations_eV": 3.15, "polarisation_of_plasmon_and_onset": "along c", "lowest_plasmon_eV": 12.07, "interband_onset_eV": null, "reflectance_percent": {"450 nm": 44, "550 nm": 52, "633 nm": 59, "650 nm": 60}, "permittivity_at_633_nm": {"ε1": -5.1, "ε2": 16}, "dip_in_reflectance": {"wavelength_nm": 430, "reflectance_percent": 41}, "interband_ε2": {"0.5 eV": 50, "0.75 eV": 35, "1 eV": 44, "1.25 eV": 26, "1.5 eV": 23, "2 eV": 15, "3 eV": 10, "5 eV": 5.1}, "plasmonic_quality_−ε1/ε2_at_633_nm": 0.32, "colour_CIELAB": {"L*": 78, "a*": 0, "b*": 8, "C*": 8}, "sunlight_absorbed_by_an_opaque_piece_percent": 40, "daylight_through_a_10_nm_film_percent": 31, "width_of_hyperbolic_range_eV": 0.0, "absorption_of_a_small_sphere_in_water_um2_per_um3": {"400 to 700 nm": 22, "700 to 1350 nm": 5.1}, "mean_interband_ε2_from_800_to_2500_nm": 34}, "ground_state": {"method": "r²SCAN", "program": "dft", "energy_above_hull_meV_per_atom": 23, "magnetic_order": "none"}, "notes_on_the_results": {"notes": ["The free electrons' plasma energy is 3.84 eV (3.1 across c and 5.0 along c). The plasmon is given for light polarised along c, where the crystal conducts best. That polarisation's ε₁ first rises through zero at 2.21 eV, but with an ε₂ of 5.5 that is too damped to count as a plasmon. The lowest zero that is sharp, or has little loss, is the plasmon at 12.07 eV.", "For light polarised along c, the ε₂ of the transitions between bands is already over 1 at 0.3 eV, the lowest energy that is looked at, so no onset is given. A clear window, in which it stays under 1 just above the plasmon, is looked for only where the plasmon lies under 5 eV.", "Between 0.5 and 5 eV, a small sphere of it in water absorbs with its most prominent peak at 2.10 eV, where its cross-section for each volume is 20 μm² per μm³ and ε is −2.4 + 5.8i for the polarisation that absorbs most. By 5 eV that cross-section has risen further, to 81. The sphere's plasmon needs ε₁ near −3.5 and a small ε₂.", "From 2.21 eV to 3.30 eV, ε₁ is negative for one polarisation and positive for another, and that is the widest of several such stretches. But to count as hyperbolic it has to be larger in size than ε₂ in both, and no such range is 0.05 eV wide. Within that stretch it comes nearest at 2.40 eV, where ε is −7.7 + 12i across c and 4.2 + 7.9i along c."]}, "run_times": {"this_property": ["r²SCAN single point with independent-particle optics (11 atoms, 360 k-points, 168 bands, k·p interpolation between the k-points): 3.3 min on 4 vCPUs (AMD EPYC)."]}}